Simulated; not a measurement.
{"formula": "Mg2TaNi3Bi3", "space_group": "Cc", "property": "orbital make-up of the electronic states", "method": {"name": "r²SCAN, with Löwdin's projections of the states", "program": "our DFT code", "known_error": "In our tests on 61 crystals, our DFT code and VASP agreed within 0.05 eV on a centre and 1 point on a share nine times in ten, but another choice of orbitals often changes a share by 10 to 60% of itself, and typically moves a centre by 0.1 eV, or by 0.3 for an early metal's d and 0.7 for a metal's p."}, "notes": ["Our DFT code projects the states on free atoms' orbitals, made orthogonal by Löwdin's method, and our own script averages over energy, so counts and shares are approximate.", "A shell's centre is the mean energy of the middle 80% of its filled states, over all its element's atoms, and its marks are the means around their 10% and 90% points. Its count includes its share of the bonds, so a formally empty shell has one too.", "Energies are from the valence-band top, and states are counted down to −12 eV, or −17 for Ta 5d, Bi 6s and Bi 6p. A shell may have gaps between its marks, so its centre is a mean and needn't be a level. Weight in a distant band can pull a mark far out, and the centre too.", "The shares of the highest filled and the lowest empty state are means over any states that are degenerate with them. Those within 0.3 eV can differ, since a flatter band nearby can outweigh that state.", "The rest of the states lies in shells that aren't named, such as most elements' outer s, or in no orbital, as between the atoms. Most metals' empty p shells aren't projected on, so their neighbours' counts and shares take in part of that weight.", "These states are calculated without spin–orbit coupling, which would split Bi 6p and Ta 5d.", "The remaining notes are on the crystal's structure and ground state.", "Without spin–orbit coupling, the gap in r²SCAN of a compound of Pb, Bi or Po can be far wider than the real one, as it is in PbTe and Bi₂Te₃."], "caution": "The crystal's structure or ground state is in some doubt; see the notes after the results.", "values": {"filled_shells": {"Ta 5d": {"electrons_per_atom": 4.0, "centre_eV": -2.74, "lower_mark_eV": -5.8, "upper_mark_eV": -0.7}, "Ni 3d": {"electrons_per_atom": 9.0, "centre_eV": -2.38, "lower_mark_eV": -3.6, "upper_mark_eV": -1.4}, "Bi 6s": {"electrons_per_atom": 1.7, "centre_eV": -11.91, "lower_mark_eV": -12.6, "upper_mark_eV": -8.2}, "Bi 6p": {"electrons_per_atom": 4.0, "centre_eV": -3.76, "lower_mark_eV": -6.0, "upper_mark_eV": -1.2}}, "shares_within_0.3_eV_of_the_valence_band_top_percent": {"Ta 5d": 39, "Ni 3d": 26, "Bi 6p": 22, "Bi 6s": 1, "the rest": 11}, "shares_within_0.3_eV_of_the_conduction_band_bottom_percent": {"Ta 5d": 37, "Ni 3d": 29, "Bi 6p": 10, "Bi 6s": 8, "the rest": 17}, "shares_of_the_highest_filled_state_percent": {"Ta 5d": 58, "Ni 3d": 22, "Bi 6p": 10, "the rest": 11}, "shares_of_the_lowest_empty_state_percent": {"Ni 3d": 36, "Ta 5d": 33, "Bi 6p": 9, "Bi 6s": 5, "the rest": 17}}, "structure": {"cell": {"a": 7.55, "b": 13.057, "c": 7.527, "beta": 109.44}, "sites": [["Mg", "4a", 0, 0.0835, 0], ["Mg", "4a", 0.0088, 0.2519, 0.5007], ["Ta", "4a", 0.0096, 0.4179, 0.0068], ["Ni", "4a", 0.3593, 0.4164, 0.1212], ["Ni", "4a", 0.3896, 0.2378, 0.621], ["Ni", "4a", 0.3951, 0.0735, 0.142], ["Bi", "4a", 0.2473, 0.0837, 0.7575], ["Bi", "4a", 0.2588, 0.246, 0.2505], ["Bi", "4a", 0.2628, 0.4115, 0.7505]], "relaxed_in": "r²SCAN", "starting_structure": "a calculated one from the Open Quantum Materials Database"}, "ground_state": {"method": "r²SCAN", "program": "our DFT code", "energy_above_hull_meV_per_atom": 95, "magnetic_order": "none"}, "notes_on_the_results": {"notes": ["The remaining notes are on the crystal's structure and ground state.", "The ground state's band edges weren't searched for again with spin–orbit coupling, so its gap with that may be too wide."]}, "run_times": {"this_property": ["Our DFT code, r²SCAN single point with density of states (18 atoms, 100 k-points, 648-point k-mesh for the density of states): 3.1 min on 16 vCPUs (AMD EPYC)."]}}